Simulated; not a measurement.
{"formula": "NiSi", "space_group": "Pnma", "property": "dilute substitutional solute", "of": {"solute": "Ba"}, "method": {"name": "r²SCAN supercell, relaxed in a fixed cell and corrected for its strain", "program": "dft", "known_error": "In pure non-magnetic metals, plain r²SCAN missed 22 measured heats of solution by 0.13 eV on average and up to 0.5, 32 changes of volume by 0.6 Å³ and up to 3.8, with transition metals' the worst, and 18 bindings with a vacancy by 0.07 eV and up to 0.2, and all three heats at saturation were 0.3 to 0.7 eV too high; no compound was checked."}, "notes": ["One atom of Ba took the place of one of Si or Ni in a supercell of 64 atoms that repeats every 10.1 Å, and the atoms were relaxed in the fixed cell. Each of two unlike sites was calculated.", "No site between the atoms was calculated. Each relaxation kept its starting symmetry, so a lower form with less would have been missed. Zero-point motion and the entropy of vibrations are left out."], "caution": "The crystal's structure or ground state is in some doubt; see the notes after the results.", "structure": {"cell": {"a": 5.104, "b": 3.354, "c": 5.558}, "sites": [["Ni", "4c", 0.0078, 0.25, 0.1888], ["Si", "4c", 0.1787, 0.25, 0.5841]], "relaxed_in": "r²SCAN", "starting_structure": "a measured one from the Crystallography Open Database"}, "values": {"replaces": "Si", "heat_of_solution_from_its_element_eV": 4.43, "chemical_potential_of_the_replaced_atom_for_that_heat_from_its_element_eV": -0.31, "heat_of_solution_at_saturation_eV": 5.49, "change_of_volume_Å3_per_solute_atom": 22.5}, "ground_state": {"method": "r²SCAN", "program": "dft", "energy_above_hull_meV_per_atom": 0, "magnetic_order": "none"}, "notes_on_the_results": {"notes": ["Its heat of solution on Si is 4.43 eV, counted from bcc Ba (space group Im-3m). That is for the growth of the host that favours the solute most, with a chemical potential, counted from the element at 0 K, of −0.31 eV for Si, in equilibrium with solid Ni₂Si from the Materials Project. It would be 5.29 eV on Ni, in the growth that favours each. At saturation the heat on Si is 5.49 eV, with chemical potentials, counted from the elements at 0 K, of −1.07 eV for Ba and −0.31 eV for Si, in equilibrium with solid BaNi₂Si₂ from the Materials Project and solid Ni₂Si from the Materials Project. The higher that is, the less dissolves.", "Relaxing moves the nearest atoms: 6 Ni by 0.19 to 0.36 Å outwards; 2 Si by 0.18 Å outwards on average. By the cell's stress and the host's bulk modulus, each atom of Ba would swell the crystal by 22.5 Å³, or 189% of a mean atom's volume. For the fixed cell's strain, 0.26 eV has been taken off its energy there. For so large a misfit, larger cells changed the heats by up to 0.2 eV in our tests. No moment was put on the solute.", "The remaining notes are on the crystal's structure and ground state.", "Learned potentials relaxed some other structures of this formula and put them higher, and DFT didn't calculate them, so one may still be lower."]}, "run_times": {"this_property": ["Choice of a supercell: 2 s on 16 vCPUs (Intel Xeon).", "r²SCAN single point, 6 runs: from 8 s (8 atoms, 1,536 k-points) to 3.7 min (64 atoms, 192 k-points) on 16 vCPUs (AMD EPYC), summing to 9.8 min.", "r²SCAN single point (8 atoms, 1,536 k-points): 13 s on 4 vCPUs (AMD EPYC).", "r²SCAN relaxation in a fixed cell, 4 runs (64 atoms, 3×3×3 k-mesh): from 54 s (5 steps) to 2.7 min (16 steps) on 16 vCPUs (AMD EPYC), summing to 5.7 min.", "Together these used 4.1 vCPU-hours.", "Its runs, timed or not, include those on the perfect crystal, but not any shared ones behind its elements' energies and its competing phases."]}}